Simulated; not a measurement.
{"formula": "La2IrAgZn", "space_group": "P2_1/m", "property": "surface energy and work function", "of": {"face": "(0 0 1)", "termination": "LaAgZn, with Ir at 1.74 Å beneath it as cut"}, "method": {"name": "r²SCAN on a slab", "program": "dft", "known_error": "In our r²SCAN tests, work functions were 0.2 eV too low on average and up to 0.7 (37 faces of 16 crystals), and five elements' mean surface energies within 21% of measurement; compounds' are untested."}, "notes": ["The surface stress is rough: in our test on one face of a metal, it went from 0.8 to 1.9 N/m with the mesh and the thickness.", "The cut breaks 11.9 La–Ag (3.25 Å), 6.0 Ag–Zn (2.91 Å), 6.0 La–Zn (3.33 Å) and 6.0 Zn–Zn (3.22 Å) bonds per nm², for the two new faces together.", "The slab is bare and stoichiometric. A learned potential (PET-OMat) chose its cut and starting positions, from which r²SCAN relaxed it. A reconstruction may have been missed, and no other thickness was tried.", "The values leave out spin–orbit coupling."], "structure": {"cell": {"a": 7.728, "b": 4.34, "c": 7.829, "beta": 109.48}, "sites": [["La", "2e", 0.1309, 0.25, 0.3507], ["La", "2e", 0.2767, 0.25, 0.9573], ["Ir", "2e", 0.8697, 0.25, 0.8926], ["Ag", "2e", 0.6592, 0.25, 0.3405], ["Zn", "2e", 0.5487, 0.25, 0.661]], "relaxed_in": "r²SCAN", "starting_structure": "a calculated one from the Alexandria database", "slab": {"atoms": 20, "thickness_A": 14.8, "surface_cell": {"a": 4.34, "b": 7.73, "gamma": 90.0}}}, "values": {"surface_energy_J_per_m2": 0.7, "work_function_eV": 2.88, "tensile_surface_stress_averaged_over_directions_N_per_m": 0.0, "outer_atoms_move_out_from_slab_middle_A": {"Zn": -0.25, "Ag": -0.13, "La": -0.09}}, "ground_state": {"method": "r²SCAN", "program": "dft", "energy_above_hull_meV_per_atom": 35, "magnetic_order": "none"}, "run_times": {"this_property": ["The learned potential PET-OMat, first guess at the structure, which DFT may not use (10 atoms): 7 s on 4 vCPUs (AMD EPYC).", "The learned potential PET-OMat, screening and relaxations of candidate slabs, 3 runs (at most 112 atoms): from 27 s (1 face) to 3.9 min (14 faces) on 16 vCPUs (AMD EPYC), summing to 4.9 min.", "r²SCAN relaxation in a fixed cell, 3 runs (20 atoms, 45 k-points, cell with vacuum): from 24 s (6 steps) to 68 s (5 steps) on 16 vCPUs, summing to 1.9 min.", "r²SCAN single point, 6 runs: from 15 s (10 atoms, 819 k-points) to 85 s (20 atoms, 91 k-points, cell with vacuum) on 16 vCPUs, summing to 3.0 min.", "Together these used 2.6 vCPU-hours.", "These runs were for 3 cuts of its faces together."]}}